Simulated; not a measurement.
{"formula": "HfV2", "space_group": "I4_122", "property": "relaxed structure and ground state", "method": {"name": "LAK", "program": "VASP 6.6.1", "in_general": "The crystal is relaxed with density functional theory in VASP, a plane-wave PAW code, using LAK, a meta-GGA functional, with spin. DFT starts from a learned potential's guess (PET-MAD or PET-OMat) where that lies near the starting structure, and from the starting structure too where the guess goes far. A few collinear magnetic orders are tried wherever a moment survives, and the relaxation keeps the starting symmetry unless such an order lowers it. All this is at 0 K, for perfectly ordered crystals, without zero-point energy, spin–orbit coupling, a Hubbard U or long-range dispersion forces. VASP gives the energies, forces and stresses, and our own optimiser moves the atoms and the cell, with the stress corrected for the finite cutoff."}, "values": {"volume_Å3_per_atom": 17.79, "density_g_per_cm3": 8.72, "formation_energy_eV_per_atom": 0.017, "band_gap_eV": 0.0, "magnetic_order": "antiferromagnetic", "net_spin_moment_μB_per_formula_unit": 0.0, "largest_atomic_spin_moment_μB": 1.4}, "structure": {"cell": {"a": 5.563, "c": 6.897}, "sites": [["Hf", "4a", 0, 0, 0], ["V", "8f", 0.5065, 0.25, 0.125]], "relaxed_in": "LAK", "starting_structure": "a measured one from the Crystallography Open Database", "before_relaxation": {"space_group": "Fd-3m", "origin_choice": 2, "cell": {"a": 7.387}, "sites": [["Hf", "8a", 0.125, 0.125, 0.125], ["V", "16d", 0.5, 0.5, 0.5]]}}, "measured": ["Measured at an unlisted temperature, in space group Fd-3m: a = 7.387 Å (Rapp and Benediktsson, Physics Letters A 74, 449, 1979; COD 1538991). The relaxed volume is 5.9% larger. The relaxed crystal is less symmetric than the measured one: its cell's shape differs by strains of up to 8.8%, and its atoms are displaced by up to 0.03 Å."], "notes_on_the_results": {"notes": ["Relaxed HfV₂: space group I4_122, which is within 0.1 Å of space group I4_1/amd, 6 atoms in the primitive cell, 17.79 Å³ per atom, 8.72 g/cm³", "The crystal began in space group Fd-3m with 6 atoms in the primitive cell, and lost some of that symmetry.", "Neighbours: Hf has 12 V (4 at 2.94, 4 at 3.20 and 4 at 3.26 Å) and 4 Hf at 3.27 Å. V has 6 V (2 at 2.58, 2 at 2.65 and 2 at 2.78 Å) and 6 Hf (2 at 2.94, 2 at 3.20 and 2 at 3.26 Å) [icosahedron].", "Formation energy: 0.017 eV per atom, from hcp Hf (space group P6_3/mmc) and bcc V (space group Im-3m, antiferromagnetic in LAK, unlike the real metal).", "Magnetism: antiferromagnetic, with no net moment. Spins are parallel out to 2.58 Å, and opposed in all of the V–V pairs at 2.65 Å and in all at 2.78 Å. The moments within atomic spheres, whose radii are about 0.4 of each atom's shortest bond and so grow with it, are V ±1.40 μB.", "This is the lowest state found from six collinear starts. On the structure relaxed from parallel spins, rougher runs with fewer k-points give the states these energies in meV per V, by the share of V–V pairs that are opposed: parallel (0.9 μB on V), 0; 1/4 at 2.65 Å and half at 4.59 Å (1.0 to 1.4 μB on V), +9.3; 2/3 at 2.65 Å and 2/3 at 4.59 Å, +10.3; this order (2/3 at 2.65 Å and 1/3 at 4.59 Å), +41. With each relaxed and with the full k-points, this state lies 38 meV per V below parallel spins. The list leaves out further states, from +43 up.", "This order ends lower than in the list, after a relaxation that strains the crystal by up to 8.3%.", "Band gap (LAK): none, so it is a metal. The density of states at the Fermi level, averaged over about 0.1 eV, is 0.67 per eV per atom."]}, "run_times": {"this_calculation": ["VASP, LAK single point, 13 runs: from 80 s (6 atoms, 4×4×4 k-mesh, spin-polarised, light settings) to 10 min (12 atoms, 108 k-points, spin-polarised, light settings) on 4 vCPUs, summing to 80 min.", "VASP, LAK single point, 3 runs (12 atoms, spin-polarised): from 6.5 min (216 k-points) to 12 min (256 k-points) on 16 vCPUs (AMD EPYC), summing to 31 min.", "The learned potential PET-OMat, finite-difference Hessian to precondition DFT's relaxation, 6 runs: from 7 s to 11 s (both of those: 12 atoms) on 4 vCPUs, summing to 55 s.", "VASP, LAK relaxation (6 atoms, 6×6×6 k-mesh, spin-polarised, 4 steps): 10 min on 4 vCPUs (Intel Xeon).", "VASP, LAK relaxation, 5 runs (12 atoms, spin-polarised): from 13 min (96 k-points, 4 steps) to 42 min (108 k-points, 8 steps) on 16 vCPUs (AMD EPYC), summing to 2.3 h.", "VASP, LAK single point with band energies (12 atoms, 256 k-points, bands at 78 k-points, spin-polarised): 21 min on 16 vCPUs (AMD EPYC).", "Together these used 57 vCPU-hours."]}}